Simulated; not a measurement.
{"formula": "Tl3InSe2", "space_group": "C2/m", "property": "Bader charges", "method": {"name": "r²SCAN+rVV10, with Bader's analysis of the density", "program": "our DFT code", "known_error": "In our tests on over 100 crystals, our DFT code's and VASP's mean charges of an element differed by 0.01 e in the median, and by about 0.3 e at most, in perchlorates, where our DFT code's match a calculation with all the electrons."}, "notes": ["A Bader charge is not an oxidation state: in a salt it's usually smaller, and in an alloy it also counts how the atoms share the space.", "Our own script averages the atoms' charges, and gives any maximum of the density on a bond between two like atoms of a non-metal or metalloid to those atoms.", "Electrons between the atoms, as in an electride, count as an atom's unless the density has a maximum there.", "The values leave out spin–orbit coupling."], "values": {"mean_charges_e": {"Tl": 0.41, "In": 0.53, "Se": -0.89}, "mean_basin_volumes_Å3": {"Tl": 31.9, "In": 28.3, "Se": 30.5}}, "structure": {"cell": {"a": 17.263, "b": 4.138, "c": 12.759, "beta": 125.71}, "sites": [["Tl", "4i", 0.0628, 0, 0.1839], ["Tl", "4i", 0.1929, 0, 0.5979], ["Tl", "4i", 0.3332, 0, 0.9468], ["In", "4i", 0.4384, 0, 0.3377], ["Se", "4i", 0.1287, 0, 0.8543], ["Se", "4i", 0.3809, 0, 0.6151]], "relaxed_in": "r²SCAN+rVV10", "starting_structure": "a calculated one from the Alexandria database"}, "ground_state": {"method": "r²SCAN+rVV10", "program": "our DFT code", "energy_above_hull_meV_per_atom": 54, "magnetic_order": "none"}, "run_times": {"this_property": ["Our DFT code, r²SCAN+rVV10 single point with Bader charges (12 atoms, 240 k-points): 26 s on 16 vCPUs (Intel Xeon)."]}}